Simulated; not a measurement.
{"material": "amorphous Zr₅₄Cu₄₆", "family": "amorphous metals", "design": {"base": "Cu", "second": "Zr", "second_percent": 54, "third": null, "third_percent": 0, "fourth": null, "fourth_percent": 0}, "nominal_atomic_percent": {"Cu": 46.0, "Zr": 54.0}, "method": "One cell of this glass, which learned potentials quenched from the melt and DFT then relaxed. One cell's values scatter about the glass's. So fast a quench leaves more disorder than a real glass has, and the composition may really crystallise or unmix. VASP then calculated the cells in r²SCAN at one k-point, without spin. A cell counts as relaxed if no force is over 0.15 eV/Å. For the moduli, our DFT code relaxed the atoms of this cell further, to a tolerance of 0.01 eV/Å, in r²SCAN at one k-point, at VASP's volume and with spin treated as in VASP. No atom moved by more than 0.03 Å. Our DFT code then relaxed the atoms again under each of six strains, at ±1%. A cell gives no moduli if an atom then moves by over 0.15 Å. One k-point is coarse for a metal, so a finer mesh could move the moduli either way. The moduli are Voigt's averages, an upper bound. Neighbours are counted within the mean of their solid-angle shells, and their means are over the atoms. The mean bond length is over all those pairs. The check against measurements used each kind of bond's median instead, and not this mean. The formation energy is from the elements' crystals and molecules, whose runs had their own cutoff and k-meshes, with no correction.", "check_against_measurements": {"summary": "Against measurements on amorphous metals, this method's mean error, and its root-mean-square error in a change, were: density 3% high and 9% (31 cases); Young's modulus 9% low and 17% (58 cases, and 2 with no value). Over amorphous materials of all sorts, they were 1% high and 2% for 50 bond lengths, and 1% high and 13% for 53 coordination numbers. No formation energy or thermal conductivity was compared. Magnetisations were compared almost only for alloys rich in Fe, Co and Ni. The spins start parallel, so a dilute alloy can keep a moment here and really be no ferromagnet, as Co₄₅Y₅₅ did, with 0.12 T. Moduli for which DFT relaxed the atoms under strain, as here, weren't compared with measurements. In those that were, a learned potential proposed how the atoms shift, which relaxes them less fully, and so gives stiffer values. So this record's method is probably further below measured moduli, on average, than that comparison shows.", "properties": {"density": {"bar": "missed, with an error in a change of 9%, against a bar of 5.5% and 80% for predicting no change", "least_change_taken_as_resolved": "10%"}, "Young's modulus": {"bar": "unchecked", "least_change_taken_as_resolved": "22%"}}}, "atoms_in_the_cell": {"Cu": 46, "Zr": 54}, "density_g_per_cm3": 7.314, "youngs_modulus_gpa": 63.06, "mean_coordination": 12.18, "mean_bond_length_angstrom": 2.974, "formation_energy_ev_per_atom": -0.04, "bulk_modulus_gpa": 115.825, "shear_modulus_gpa": 22.373, "failures": [], "structure_from_the_learned_potential": {"cubic_cell_side_angstrom": 12.132, "positions_angstrom": {"Cu": [[9.569, 8.264, 3.168], [1.784, 8.82, 7.59], [4.376, 6.451, 4.281], [4.664, 8.59, 5.573], [3.419, 9.528, 11.771], [6.904, 4.43, 0.133], [7.157, 4.519, 9.439], [8.447, 0.527, 10.484], [7.264, 2.32, 6.16], [10.381, 10.117, 1.662], [11.596, 9.454, 8.304], [2.097, 10.561, 3.724], [5.138, 11.278, 7.196], [6.288, 0.128, 11.564], [1.945, 11.079, 8.67], [10.906, 7.509, 10.107], [5.089, 7.868, 10.889], [7.407, 1.472, 3.83], [5.104, 1.543, 3.138], [8.455, 8.663, 1.042], [0.559, 1.551, 5.458], [6.183, 6.391, 5.797], [6.46, 7.048, 1.134], [9.852, 1.828, 2.844], [6.787, 3.528, 2.45], [6.335, 12.037, 1.867], [2.939, 6.957, 9.644], [11.97, 11.474, 9.782], [3.185, 3.022, 2.806], [6.88, 5.756, 3.501], [1.067, 5.834, 5.674], [10.692, 1.418, 10.107], [1.103, 7.641, 2.479], [4.101, 2.426, 9.962], [6.497, 2.474, 10.654], [11.501, 7.93, 6.119], [5.118, 1.304, 5.797], [3.095, 10.519, 6.159], [8.302, 11.163, 0.416], [0.69, 6.108, 10.888], [7.42, 12.026, 6.004], [0.148, 5.458, 1.359], [10.504, 5.503, 11.516], [11.832, 9.252, 3.749], [7.652, 4.655, 6.842], [1.728, 11.376, 11.457]], "Zr": [[5.206, 3.698, 7.728], [1.093, 9.005, 10.37], [9.507, 5.625, 8.715], [11.234, 6.288, 3.834], [8.993, 3.353, 10.931], [3.145, 1.097, 7.614], [8.891, 5.509, 1.692], [1.479, 1.344, 1.517], [4.782, 5.209, 1.701], [6.914, 8.356, 3.594], [8.055, 1.729, 0.986], [2.237, 4.099, 0.112], [9.857, 1.029, 5.52], [2.621, 7.055, 0.298], [8.475, 11.204, 3.11], [6.978, 9.422, 6.619], [3.62, 6.387, 6.955], [4.165, 9.167, 8.626], [2.359, 4.197, 8.888], [4.853, 5.127, 10.695], [8.844, 3.882, 4.407], [11.21, 4.219, 6.432], [0.998, 10.006, 1.363], [2.794, 0.83, 4.397], [5.366, 3.819, 4.669], [12.091, 1.461, 7.868], [6.013, 9.667, 0.601], [4.112, 11.759, 10.295], [11.012, 0.154, 0.227], [9.486, 11.541, 8.166], [9.085, 2.677, 8.038], [1.895, 8.257, 4.976], [0.475, 6.628, 8.181], [9.968, 9.898, 10.926], [9.755, 9.886, 5.391], [4.683, 2.237, 0.519], [3.701, 11.487, 1.53], [8.005, 7.023, 11.077], [7.04, 10.071, 9.762], [11.234, 3.124, 0.691], [5.349, 11.083, 4.336], [2.232, 5.388, 3.182], [11.665, 3.926, 9.571], [6.447, 6.933, 8.389], [11.692, 12.06, 3.385], [9.173, 8.471, 8.263], [0.402, 10.91, 6.274], [3.967, 8.463, 2.632], [8.798, 6.847, 5.691], [6.47, 0.886, 8.533], [12.088, 3.256, 3.583], [1.486, 1.628, 10.601], [11.134, 7.7, 0.705], [2.395, 3.584, 5.898]]}}, "structure_relaxed_by_dft": {"cubic_cell_side_angstrom": 12.124, "positions_angstrom": {"Cu": [[9.689, 8.207, 3.131], [1.725, 8.879, 7.603], [4.25, 6.321, 4.341], [4.668, 8.497, 5.485], [3.507, 9.618, 11.501], [6.885, 4.455, 0.121], [7.13, 4.479, 9.421], [8.402, 0.452, 10.529], [7.308, 2.293, 6.184], [10.381, 10.105, 1.706], [11.539, 9.492, 8.33], [2.128, 10.408, 3.676], [5.137, 11.314, 7.205], [6.235, 0.048, 11.601], [1.81, 11.153, 8.666], [10.889, 7.491, 10.117], [5.111, 7.84, 10.791], [7.374, 1.501, 3.874], [5.12, 1.575, 3.074], [8.49, 8.607, 1.031], [0.731, 1.533, 5.56], [6.155, 6.469, 5.758], [6.432, 6.988, 1.107], [9.826, 1.81, 2.904], [6.826, 3.533, 2.416], [6.312, 11.917, 1.931], [2.882, 6.88, 9.686], [11.86, 11.46, 9.857], [3.211, 3.062, 2.798], [6.813, 5.836, 3.433], [1.194, 5.666, 5.756], [10.607, 1.42, 10.164], [1.099, 7.729, 2.508], [3.97, 2.541, 9.932], [6.417, 2.433, 10.647], [11.422, 7.955, 6.111], [5.146, 1.356, 5.733], [3.142, 10.415, 6.095], [8.27, 11.085, 0.483], [0.728, 6.139, 10.884], [7.473, 11.994, 5.995], [0.095, 5.448, 1.38], [10.5, 5.483, 11.527], [11.828, 9.315, 3.776], [7.606, 4.662, 6.815], [1.765, 11.426, 11.366]], "Zr": [[5.145, 3.676, 7.747], [1.048, 9.017, 10.396], [9.466, 5.639, 8.732], [11.289, 6.226, 3.908], [8.934, 3.331, 10.974], [3.093, 1.073, 7.458], [8.931, 5.558, 1.766], [1.527, 1.454, 1.493], [4.719, 5.192, 1.696], [7.079, 8.445, 3.497], [8.006, 1.62, 1.045], [2.215, 4.207, 0.082], [9.934, 1.044, 5.6], [2.683, 7.242, 0.408], [8.577, 11.335, 3.185], [6.91, 9.356, 6.616], [3.622, 6.382, 7.051], [4.081, 9.191, 8.612], [2.159, 4.095, 8.626], [4.828, 5.132, 10.661], [8.923, 3.868, 4.429], [11.277, 4.168, 6.458], [0.972, 10.09, 1.293], [2.851, 0.68, 4.28], [5.572, 3.868, 4.696], [12.047, 1.399, 7.934], [6.004, 9.549, 0.583], [4.108, 11.989, 10.114], [11.027, 0.161, 0.281], [9.449, 11.505, 8.18], [9.1, 2.705, 8.037], [1.831, 8.136, 5.028], [0.422, 6.687, 8.143], [9.877, 9.849, 10.938], [9.641, 9.851, 5.37], [4.622, 2.231, 0.473], [3.737, 11.44, 1.427], [8.023, 6.983, 11.097], [6.936, 10.092, 9.723], [11.157, 3.128, 0.771], [5.417, 11.061, 4.392], [2.137, 5.388, 3.141], [11.601, 3.961, 9.562], [6.379, 6.89, 8.429], [11.817, 12.104, 3.377], [9.153, 8.406, 8.239], [0.395, 10.88, 6.248], [4.064, 8.486, 2.759], [8.781, 6.835, 5.674], [6.531, 0.91, 8.5], [12.117, 3.208, 3.634], [1.431, 1.73, 10.628], [11.168, 7.685, 0.701], [2.695, 3.55, 5.68]]}}, "run_times": ["melt and quench on the learned potential PET-MAD-S 1.6, 6 runs (100 atoms): 4,202 to 6,326 s each on 4 vCPUs (AMD EPYC, Intel Xeon).", "tight r²SCAN relaxation in our DFT code, 6 runs (100 atoms): 45 to 145 s each on 16 vCPUs (AMD EPYC, Intel Xeon).", "r²SCAN relaxations in our DFT code at a strain of each sign, 31 runs (100 atoms): 62 to 221 s each on 16 vCPUs (AMD EPYC, Intel Xeon)."]}